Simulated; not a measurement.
{"formula": "YAu4Al2", "space_group": "Pnma", "property": "plasma frequency and Fermi velocity", "method": {"name": "r²SCAN", "program": "The DFT code and BoltzTraP2 26.3.1", "known_error": "In our tests on 28 metals, its plasma frequencies missed the measured ones by 13% in the median and were mostly too high, most of all in the magnets Fe and FeSn, at 1.7 and 2.6 times the measured."}, "notes": ["BoltzTraP2 interpolated the bands from 9208 irreducible k-points. The sums over the Fermi surface are at 300 K, without spin–orbit coupling. The plasma frequency is Drude's, unscreened. All electrons are taken to have one mean free path λ, which isn't calculated. Correlations that make electrons heavier are left out."], "values": {"plasma_frequency_eV": 3.93, "rms_fermi_velocity_1e5_m_per_s": 5.24, "resistivity_times_mean_free_path_1e-16_ohm_m2": 18.0, "lowest_plasma_frequency_eV": 2.74, "highest_plasma_frequency_eV": 4.93, "resistivity_times_mean_free_path_along_best_axis_1e-16_ohm_m2": 12.2, "resistivity_times_mean_free_path_along_worst_axis_1e-16_ohm_m2": 31.1}, "structure": {"cell": {"a": 17.098, "b": 4.461, "c": 6.89}, "sites": [["Y", "4c", 0.1428, 0.25, 0.0257], ["Au", "4c", 0.068, 0.25, 0.4649], ["Au", "4c", 0.3051, 0.25, 0.2476], ["Au", "4c", 0.3147, 0.25, 0.8288], ["Au", "4c", 0.4651, 0.25, 0.3768], ["Al", "4c", 0.2145, 0.25, 0.5431], ["Al", "4c", 0.4653, 0.25, 0.759]], "relaxed_in": "r²SCAN", "starting_structure": "a calculated one from the Alexandria database"}, "ground_state": {"method": "r²SCAN", "program": "dft", "energy_above_hull_meV_per_atom": 41, "magnetic_order": "none"}, "notes_on_the_results": {"notes": ["The plasma frequency is 4.93 eV along b, 3.81 along c and 2.74 along a, with a root mean square of 3.93. On their own k-mesh, these sums have 0.40 states per eV and atom at the Fermi level.", "The resistivity times λ is 12.2 × 10⁻¹⁶ Ω m² along b, 19.2 along c and 31.1 along a, with a harmonic mean of 18.0."]}, "run_times": {"this_property": ["r²SCAN single point with band energies, 43 runs (28 atoms, 100 k-points): from 42 s (bands at 36 k-points) to 4.1 min (bands at 320 k-points) on 16 vCPUs, summing to 95 min.", "BoltzTraP2, band interpolation and Boltzmann transport, 5 runs (28 atoms): from 5 s (16 bands, 36 irreducible k-points) to 17 s (17 bands, 1,296 irreducible k-points) on 4 vCPUs (AMD EPYC), summing to 46 s.", "BoltzTraP2, band interpolation and Boltzmann transport, 2 runs (28 atoms, 17 bands): 42 s (3,402 irreducible k-points) and 6.7 min (9,208 irreducible k-points) on 32 vCPUs.", "Together these used 29 vCPU-hours."]}}